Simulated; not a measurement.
{"formula": "TeO2", "space_group": "C2/c", "property": "effective masses", "method": {"name": "r²SCAN+rVV10 without spin–orbit coupling or phonons, as the bare bands' conductivity masses, averaged over each edge's carriers at 300 K", "program": "The DFT code and BoltzTraP2 26.3.1", "known_error": "In our tests against HSE06 with spin–orbit coupling, r²SCAN's mean masses were 8% off for the electrons of 12 semiconductors and 13% off for the holes of nine, which were mostly too light."}, "notes": ["A carrier's mass is the harmonic mean over directions.", "The distance to the next band is the least at one k-point, among the states within 0.1 eV of the edge.", "Spin–orbit coupling on its heavy atoms can change the masses markedly.", "Coordinates of k are in the reciprocal axes of the conventional cell.", "The remaining notes are on the crystal's structure and ground state.", "The gap in r²SCAN+rVV10 is typically 20 to 30% too narrow, by our tests."], "values": {"electron_mass_mₑ": 0.53, "electron_masses_by_direction_mₑ": {"at 27° from the normal to the bc plane": 0.36, "at 27° from c": 0.47, "along b": 1.3}, "electron_density_of_states_mass_mₑ": 1.0, "effective_density_of_conduction_states_at_300_K_per_cm3": 2.6e+19, "conduction_bottom_at": "near k = (0.61, 0.02, 0.1)", "distance_to_the_next_conduction_band_eV": 0.09, "hole_mass_mₑ": 1.1, "hole_masses_by_direction_mₑ": {"at 34° from the normal to the ab plane": 0.52, "at 34° from a": 1.8, "along b": 2.8}, "hole_density_of_states_mass_mₑ": 1.3, "effective_density_of_valence_states_at_300_K_per_cm3": 3.8e+19, "valence_top_at": "Γ", "distance_to_the_next_valence_band_eV": 1.23}, "structure": {"cell": {"a": 7.236, "b": 4.925, "c": 5.256, "beta": 101}, "sites": [["Te", "4e", 0, 0.1785, 0.25], ["O", "8f", 0.1559, 0.0791, 0.6155]], "relaxed_in": "r²SCAN+rVV10", "starting_structure": "a calculated one from the Alexandria database"}, "ground_state": {"method": "r²SCAN+rVV10", "program": "dft", "energy_above_hull_meV_per_atom": 11, "magnetic_order": "none"}, "notes_on_the_results": {"notes": ["The remaining notes are on the crystal's structure and ground state.", "The crystal lies 11 meV per atom above another structure of this formula, a measured one (COD 1530871) in space group P4_32_12, whose strongest bonds, judged by their lengths, form a three-dimensional network."]}, "run_times": {"this_property": ["r²SCAN+rVV10 single point with band energies, 2 runs (6 atoms, 128 k-points): 5 s (bands at 1 k-point) and 7 s (bands at 163 k-points) on 4 vCPUs (AMD EPYC).", "r²SCAN+rVV10 single point with band energies, 4 runs (6 atoms, 128 k-points): from 5 s (bands at 293 k-points) to 7 s (bands at 320 k-points) on 16 vCPUs (AMD EPYC), summing to 24 s.", "BoltzTraP2, band interpolation and Boltzmann transport (6 atoms, 3 bands, 665 irreducible k-points): 9 s on 4 vCPUs (AMD EPYC).", "Together these used 7.8 vCPU-minutes."]}}